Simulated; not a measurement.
{"formula": "AgSbBr4", "space_group": "C2/c", "property": "effective masses", "method": {"name": "r²SCAN+rVV10 without spin–orbit coupling or phonons, as the bare bands' conductivity masses, averaged over each edge's carriers at 300 K", "program": "The DFT code and BoltzTraP2 26.3.1", "known_error": "In our tests against HSE06 with spin–orbit coupling, r²SCAN's mean masses were 8% off for the electrons of 12 semiconductors and 13% off for the holes of nine, which were mostly too light."}, "notes": ["A carrier's mass is the harmonic mean over directions.", "The distance to the next band is the least at one k-point, among the states within 0.1 eV of the edge.", "Spin–orbit coupling on its heavy atoms can change the masses markedly.", "Coordinates of k are in the reciprocal axes of the conventional cell.", "The remaining notes are on the crystal's structure and ground state.", "r²SCAN+rVV10 puts Cu's and Ag's filled d levels too high, so such a compound's gap is typically 1 to 2 eV too narrow, and can close.", "With spin–orbit coupling a gap in r²SCAN+rVV10 is usually too narrow, so it needn't be nearer the real one than the gap without."], "structure": {"cell": {"a": 8.068, "b": 15.733, "c": 6.992, "beta": 125.28}, "sites": [["Ag", "4e", 0, 0.1716, 0.25], ["Sb", "4e", 0, 0.6687, 0.25], ["Br", "8f", 0.231, 0.3143, 0.2455], ["Br", "8f", 0.2473, 0.4432, 0.7701]], "relaxed_in": "r²SCAN+rVV10", "starting_structure": "a calculated one from the Alexandria database"}, "values": {"electron_mass_mₑ": 1.7, "electron_masses_by_direction_mₑ": {"at 2° from the normal to the ab plane": 0.81, "at 2° from a": 2.7, "along b": 5.0}, "electron_mass_within_layers_mₑ": 1.2, "electron_density_of_states_mass_mₑ": 3.1, "effective_density_of_conduction_states_at_300_K_per_cm3": 1.4e+20, "conduction_bottom_at": "near k = (0.17, 1, −0.31)", "distance_to_the_next_conduction_band_eV": 0.19, "hole_mass_mₑ": 0.59, "hole_masses_by_direction_mₑ": {"at 4° from the normal to the ab plane": 0.28, "along b": 0.85, "at 4° from a": 2.5}, "hole_mass_within_layers_mₑ": 0.51, "hole_density_of_states_mass_mₑ": 0.81, "effective_density_of_valence_states_at_300_K_per_cm3": 1.8e+19, "valence_top_at": "zone-boundary point k = (0, 1, 0)", "distance_to_the_next_valence_band_eV": 0.14}, "ground_state": {"method": "r²SCAN+rVV10", "program": "dft", "energy_above_hull_meV_per_atom": 15, "magnetic_order": "none"}, "run_times": {"this_property": ["r²SCAN+rVV10 single point with band energies, 6 runs (12 atoms, 36 k-points): from 6 s (bands at 85 k-points) to 29 s (bands at 320 k-points) on 16 vCPUs, summing to 1.7 min.", "r²SCAN+rVV10 single point with band energies (12 atoms, 36 k-points, bands at 1 k-point): 16 s on 4 vCPUs (Intel Xeon).", "BoltzTraP2, band interpolation and Boltzmann transport (12 atoms, 6 bands, 652 irreducible k-points): 34 s on 4 vCPUs (AMD EPYC).", "Together these used 31 vCPU-minutes."]}}